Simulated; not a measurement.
{"formula": "C15H20N2O2", "space_group": "C2", "property": "band gap", "method": {"name": "HSE06, without phonons or spin–orbit coupling, but for the values that name the coupling", "program": "dft", "known_error": "In our tests on crystals of molecules or rare-gas atoms, HSE06's gap was 2 to 4.6 eV narrower than our G₀W₀'s and 3.8 narrower than one measured band gap, though 0.3 above one edge of absorption."}, "notes": ["Coordinates of k are in the reciprocal axes of the conventional cell."], "values": {"band_gap_eV": 4.13, "gap_type": "indirect, but nearly direct", "valence_top_at": "zone-boundary point k = (1, 0, 0)", "conduction_bottom_at": "Γ", "least_direct_gap_eV": 4.15, "least_direct_gap_at": "Γ", "band_gap_with_spin_orbit_eV": 4.13}, "structure": {"cell": {"a": 14.192, "b": 11.863, "c": 8.654, "beta": 113.62}, "sites": [["C", "4c", 0.0851, 0, 0.2336], ["C", "4c", 0.0937, 0.7966, 0.3305], ["C", "4c", 0.1172, 0.2909, 0.4627], ["C", "4c", 0.1504, 0.308, 0.057], ["C", "4c", 0.146, 0.8935, 0.2859], ["C", "4c", 0.1707, 0.2785, 0.3461], ["C", "4c", 0.1668, 0.6993, 0.4271], ["C", "4c", 0.1738, 0.0469, 0.7928], ["C", "4c", 0.1943, 0.2789, 0.6475], ["C", "4c", 0.1922, 0.7329, 0.7341], ["C", "4c", 0.2308, 0.7376, 0.6076], ["C", "4c", 0.2406, 0.6773, 0.343], ["C", "4c", 0.2582, 0.3841, 0.7046], ["C", "4c", 0.2486, 0.7663, 0.8971], ["C", "4c", 0.251, 0.577, 0.2815], ["H", "4c", 0.0074, 0.9836, 0.1394], ["H", "4c", 0.0341, 0.7617, 0.215], ["H", "4c", 0.0396, 0.3338, 0.1497], ["H", "4c", 0.0497, 0.5882, 0.3149], ["H", "4c", 0.0571, 0.2262, 0.4318], ["H", "4c", 0.0826, 0.4907, 0.905], ["H", "4c", 0.0529, 0.8269, 0.4071], ["H", "4c", 0.0958, 0.5954, 1.0163], ["H", "4c", 0.0791, 0.3732, 0.4417], ["H", "4c", 0.0783, 0.6051, 0.5163], ["H", "4c", 0.0763, 0.0384, 0.3423], ["H", "4c", 0.1152, 0.7016, 0.7059], ["H", "4c", 0.1224, 0.061, 0.1822], ["H", "4c", 0.1257, 0.1175, 0.7971], ["H", "4c", 0.1233, 0.979, 0.7195], ["H", "4c", 0.1502, 0.2687, 0.7247], ["H", "4c", 0.2031, 0.5089, 0.2936], ["H", "4c", 0.2212, 0.4561, 0.7348], ["H", "4c", 0.2174, 0.7626, 0.9924], ["H", "4c", 0.2128, 0.0143, 0.9214], ["O", "4c", 0.0726, 0.5726, 0.8997], ["O", "4c", 0.0917, 0.3433, 0.9119], ["N", "4c", 0.1092, 0.5976, 0.4297], ["N", "4c", 0.1159, 0.3102, 0.1841]], "relaxed_in": "r²SCAN+rVV10", "starting_structure": "a measured one from the Crystallography Open Database"}, "ground_state": {"method": "r²SCAN+rVV10", "program": "dft", "energy_above_hull_meV_per_atom": 146, "band_gap_eV": 3.21, "magnetic_order": "none"}, "notes_on_the_results": {"notes": ["Spin–orbit coupling doesn't change the gap in r²SCAN on this structure, and so is taken not to change HSE06's.", "The remaining notes are on the crystal's structure and ground state.", "Its volume ends 6% smaller than in the measured structure from which it began. The calculation leaves out thermal and zero-point expansion."]}, "run_times": {"this_property": ["HSE06 single point with band energies (78 atoms, 12 k-points, bands at 3 k-points): 49 s on 32 vCPUs (Intel Xeon).", "r²SCAN single point, 2 runs (78 atoms): 23 s (18 k-points) and 65 s (75 k-points) on 16 vCPUs (Intel Xeon).", "r²SCAN single point with band energies, 2 runs (78 atoms, 18 k-points): 10 s (bands at 11 k-points) and 20 s (bands at 45 k-points) on 16 vCPUs (AMD EPYC).", "r²SCAN+SOC single point with band energies (78 atoms, 18 k-points, with a search for the band edges over many further k-points): 86 s on 16 vCPUs (AMD EPYC).", "Together these used 81 vCPU-minutes.", "Of these, the runs added for a study of the band edges with spin–orbit coupling (methods run: r²SCAN, r²SCAN+SOC) used 54 vCPU-minutes.", "A calculation may also rest on runs that weren't added for it."]}}